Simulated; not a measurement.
{"material": "amorphous Hf₀.₇Sc₀.₃O₁.₈₅ on 4H-SiC", "family": "amorphous insulators on GaN and silicon carbide", "design": {"channel": "4H-SiC", "host": "Hf", "guest": "Sc", "share": 0.3, "nitrogen": 0}, "what": "one periodic stack of amorphous Hf₀.₇Sc₀.₃O₁.₈₅ and 4H-SiC(0001), with two interfaces", "formula": "Hf23Sc10C120H24O73Si120", "method": "Quenched from the melt with the learned potential PET-MAD, and partly relaxed in r²SCAN with the channel's inner planes held. The barriers use this stack's line-up, HSE06 edges for the channel, and dielectric-dependent PBE0 edges for the vibrating glass. The channel is two mirrored halves, whose backs are capped with hydrogen and face each other across a gap.", "check_against_measurements": {"summary": "Barriers for holes were compared with 18 photoemission values from three groups, mostly of simple oxides on GaN. A change of insulator within one group's values was 0.63 eV off, against 1.03 eV for predicting no change, but among the metal oxides alone it was hardly better than predicting no change. Barriers for electrons failed the same check (1.6 eV off, no better than no change), and oxynitrides, the interface's own dipole and the other properties are unchecked.", "properties": {"barrier for holes": {"bar": "missed, with an error in a change of 0.63 eV, where 0.5 was allowed and predicting no change gives 1.03", "least_change_taken_as_resolved": "0.65 eV"}}, "failed": {"barrier for electrons": "an error in a change of 1.63 eV, against a bar of 0.50 and 1.60 for predicting no change"}}, "known_limit": "Against 12 measured cases on GaN and SiC, ten of this method's conduction edges were within about 0.8 eV, as often high as low. MgO's was about 3 eV too low, and that of an oxide of Al and Ti 1.5 eV too high. So a change in the barrier for electrons between insulators was no better than predicting none.", "caveats": ["By our own rule, a cell is partly crystallised if its cations' strongest Bragg peak is over half a perfect crystal's. Glassy ones have 0.15 to 0.4 of it, and some lie between.", "The hybrid's gaps of these glasses can miss those of real films by about 2 eV either way. Silica's is 9.9 eV against a measured 8.9 (Afanas'ev and Stesmans, 2000), and MgO's barriers on GaN are 2.3 eV for holes and 0.1 for electrons, against a measured 1.2 and 2.8 (Supardan and colleagues, 2019)."], "against_photoemission": "This very pair wasn't compared. In the check's HfO₂ on 4H-SiC, the insulator's conduction edge over the channel's valence edge is 0.23 eV above one group's measured value, and the barrier for holes is 0.57 eV above one group's measured value. This design may miss by another amount.", "quench_ps": 13.8, "partly_crystallised": false, "strongest_bragg_peak_of_the_cations": 0.369, "barriers_ev": {"electrons": 1.023, "holes": 2.045}, "r2scan_gap_at_one_k_point_ev": 2.96, "largest_force_left_ev_angstrom": 0.121, "structure_from_learned_potential": {"lattice_angstrom": [[9.228, 5.328, 0.0], [-9.228, 5.328, 0.0], [0.0, 0.0, 43.585]], "sites_fractional": [["Si", 0.0004, 0.5028, 0.6312], ["Si", 0.167, 0.8304, 0.6274], ["Si", 0.0029, 0.0056, 0.6308], ["Si", 0.1713, 0.3331, 0.6298], ["Si", 0.3336, 0.6667, 0.6278], ["Si", 0.333, 0.1647, 0.6295], ["Si", 0.5023, 0.5007, 0.6278], ["Si", 0.6649, 0.835, 0.6292], ["Si", 0.4989, 0.001, 0.6263], ["Si", 0.6686, 0.3398, 0.63], ["Si", 0.8365, 0.6704, 0.6284], ["Si", 0.8295, 0.1653, 0.6298], ["C", 0.1652, 0.6632, 0.6139], ["C", 0.3317, 1.0, 0.6137], ["C", 0.169, 0.1678, 0.6147], ["C", 0.3349, 0.4996, 0.614], ["C", 0.4999, 0.834, 0.6134], ["C", 0.4999, 0.3322, 0.615], ["C", 0.6686, 0.6691, 0.6147], ["C", 0.8337, 0.0012, 0.6154], ["C", 0.6677, 0.1714, 0.6144], ["C", 0.8357, 0.5028, 0.6147], ["C", 0.0014, 0.8373, 0.6149], ["C", 0.0009, 0.3338, 0.6171], ["Si", 0.1658, 0.6654, 0.5709], ["Si", 0.3327, 0.0002, 0.5706], ["Si", 0.167, 0.1668, 0.5713], ["Si", 0.3332, 0.4994, 0.5709], ["Si", 0.4999, 0.8332, 0.5706], ["Si", 0.4998, 0.3327, 0.5712], ["Si", 0.6671, 0.6673, 0.5711], ["Si", 0.8337, 0.0004, 0.5716], ["Si", 0.6673, 0.1681, 0.5711], ["Si", 0.834, 0.5004, 0.5713], ["Si", 0.0, 0.8343, 0.5713], ["Si", 0.0001, 0.3335, 0.5721], ["C", 0.1667, 0.5, 0.5567], ["C", 0.3333, 0.8333, 0.5567], ["C", 0.1667, 1.0, 0.5567], ["C", 0.3333, 0.3333, 0.5567], ["C", 0.5, 0.6667, 0.5567], ["C", 0.5, 0.1667, 0.5567], ["C", 0.6667, 0.5, 0.5567], ["C", 0.8333, 0.8333, 0.5567], ["C", 0.6667, 1.0, 0.5567], ["C", 0.8333, 0.3333, 0.5567], ["C", 0.0, 0.6667, 0.5567], ["C", 0.0, 0.1667, 0.5567], ["Si", 0.1667, 0.5, 0.5132], ["Si", 0.3333, 0.8333, 0.5132], ["Si", 0.1667, 1.0, 0.5132], ["Si", 0.3333, 0.3333, 0.5132], ["Si", 0.5, 0.6667, 0.5132], ["Si", 0.5, 0.1667, 0.5132], ["Si", 0.6667, 0.5, 0.5132], ["Si", 0.8333, 0.8333, 0.5132], ["Si", 0.6667, 1.0, 0.5132], ["Si", 0.8333, 0.3333, 0.5132], ["Si", 0.0, 0.6667, 0.5132], ["Si", 0.0, 0.1667, 0.5132], ["C", 0.1667, 0.6667, 0.4987], ["C", 0.3333, 0.0, 0.4987], ["C", 0.1667, 0.1667, 0.4987], ["C", 0.3333, 0.5, 0.4987], ["C", 0.5, 0.8333, 0.4987], ["C", 0.5, 0.3333, 0.4987], ["C", 0.6667, 0.6667, 0.4987], ["C", 0.8333, 0.0, 0.4987], ["C", 0.6667, 0.1667, 0.4987], ["C", 0.8333, 0.5, 0.4987], ["C", 0.0, 0.8333, 0.4987], ["C", 0.0, 0.3333, 0.4987], ["Si", 0.1667, 0.6667, 0.4554], ["Si", 0.3333, 0.0, 0.4554], ["Si", 0.1667, 0.1667, 0.4554], ["Si", 0.3333, 0.5, 0.4554], ["Si", 0.5, 0.8333, 0.4554], ["Si", 0.5, 0.3333, 0.4554], ["Si", 0.6667, 0.6667, 0.4554], ["Si", 0.8333, 0.0, 0.4554], ["Si", 0.6667, 0.1667, 0.4554], ["Si", 0.8333, 0.5, 0.4554], ["Si", 0.0, 0.8333, 0.4554], ["Si", 0.0, 0.3333, 0.4554], ["C", 1.0, 0.5, 0.4411], ["C", 0.1667, 0.8333, 0.4411], ["C", 0.0, 0.0, 0.4411], ["C", 0.1667, 0.3333, 0.4411], ["C", 0.3333, 0.6667, 0.4411], ["C", 0.3333, 0.1667, 0.4411], ["C", 0.5, 0.5, 0.4411], ["C", 0.6667, 0.8333, 0.4411], ["C", 0.5, 1.0, 0.4411], ["C", 0.6667, 0.3333, 0.4411], ["C", 0.8333, 0.6667, 0.4411], ["C", 0.8333, 0.1667, 0.4411], ["Si", 1.0, 0.5, 0.3977], ["Si", 0.1667, 0.8333, 0.3977], ["Si", 0.0, 0.0, 0.3977], ["Si", 0.1667, 0.3333, 0.3977], ["Si", 0.3333, 0.6667, 0.3977], ["Si", 0.3333, 0.1667, 0.3977], ["Si", 0.5, 0.5, 0.3977], ["Si", 0.6667, 0.8333, 0.3977], ["Si", 0.5, 1.0, 0.3977], ["Si", 0.6667, 0.3333, 0.3977], ["Si", 0.8333, 0.6667, 0.3977], ["Si", 0.8333, 0.1667, 0.3977], ["C", 0.1667, 0.6667, 0.3832], ["C", 0.3333, 0.0, 0.3832], ["C", 0.1667, 0.1667, 0.3832], ["C", 0.3333, 0.5, 0.3832], ["C", 0.5, 0.8333, 0.3832], ["C", 0.5, 0.3333, 0.3832], ["C", 0.6667, 0.6667, 0.3832], ["C", 0.8333, 0.0, 0.3832], ["C", 0.6667, 0.1667, 0.3832], ["C", 0.8333, 0.5, 0.3832], ["C", 0.0, 0.8333, 0.3832], ["C", 0.0, 0.3333, 0.3832], ["H", 0.1667, 0.6667, 0.3587], ["H", 0.3333, 0.0, 0.3587], ["H", 0.1667, 0.1667, 0.3587], ["H", 0.3333, 0.5, 0.3587], ["H", 0.5, 0.8333, 0.3587], ["H", 0.5, 0.3333, 0.3587], ["H", 0.6667, 0.6667, 0.3587], ["H", 0.8333, 0.0, 0.3587], ["H", 0.6667, 0.1667, 0.3587], ["H", 0.8333, 0.5, 0.3587], ["H", 0.0, 0.8333, 0.3587], ["H", 0.0, 0.3333, 0.3587], ["Si", 0.9998, 0.5011, 0.0009], ["Si", 0.1677, 0.8359, 0.9989], ["Si", 0.9983, 0.0063, 0.0005], ["Si", 0.169, 0.3355, 0.9995], ["Si", 0.3345, 0.6691, 0.0003], ["Si", 0.3294, 0.168, 0.9989], ["Si", 0.5013, 0.5059, 0.0004], ["Si", 0.6692, 0.8383, 0.0005], ["Si", 0.5019, 0.005, 0.0006], ["Si", 0.668, 0.3419, 0.9988], ["Si", 0.8364, 0.6739, 0.0015], ["Si", 0.8314, 0.1726, 0.999], ["C", 0.1676, 0.6697, 0.0142], ["C", 0.333, 0.0029, 0.0135], ["C", 0.1665, 0.1694, 0.0145], ["C", 0.3335, 0.5026, 0.0145], ["C", 0.5011, 0.837, 0.0144], ["C", 0.498, 0.3354, 0.0133], ["C", 0.6678, 0.6713, 0.015], ["C", 0.8324, 0.0054, 0.0145], ["C", 0.6664, 0.1733, 0.014], ["C", 0.834, 0.5044, 0.0148], ["C", 0.0037, 0.8404, 0.0141], ["C", 0.0013, 0.3346, 0.0139], ["Si", 0.1669, 0.6675, 0.0577], ["Si", 0.333, 0.0005, 0.0574], ["Si", 0.1668, 0.1672, 0.0578], ["Si", 0.3332, 0.5002, 0.0578], ["Si", 0.5002, 0.8338, 0.0578], ["Si", 0.4995, 0.3333, 0.0573], ["Si", 0.6666, 0.6673, 0.058], ["Si", 0.8331, 0.0012, 0.0578], ["Si", 0.6668, 0.1682, 0.0575], ["Si", 0.8331, 0.5003, 0.0579], ["Si", 0.0011, 0.8347, 0.0577], ["Si", 0.0002, 0.3331, 0.0575], ["C", 0.1667, 0.5, 0.0721], ["C", 0.3333, 0.8333, 0.0721], ["C", 0.1667, 1.0, 0.0721], ["C", 0.3333, 0.3333, 0.0721], ["C", 0.5, 0.6667, 0.0721], ["C", 0.5, 0.1667, 0.0721], ["C", 0.6667, 0.5, 0.0721], ["C", 0.8333, 0.8333, 0.0721], ["C", 0.6667, 1.0, 0.0721], ["C", 0.8333, 0.3333, 0.0721], ["C", 0.0, 0.6667, 0.0721], ["C", 0.0, 0.1667, 0.0721], ["Si", 0.1667, 0.5, 0.1155], ["Si", 0.3333, 0.8333, 0.1155], ["Si", 0.1667, 1.0, 0.1155], ["Si", 0.3333, 0.3333, 0.1155], ["Si", 0.5, 0.6667, 0.1155], ["Si", 0.5, 0.1667, 0.1155], ["Si", 0.6667, 0.5, 0.1155], ["Si", 0.8333, 0.8333, 0.1155], ["Si", 0.6667, 1.0, 0.1155], ["Si", 0.8333, 0.3333, 0.1155], ["Si", 0.0, 0.6667, 0.1155], ["Si", 0.0, 0.1667, 0.1155], ["C", 0.1667, 0.6667, 0.13], ["C", 0.3333, 0.0, 0.13], ["C", 0.1667, 0.1667, 0.13], ["C", 0.3333, 0.5, 0.13], ["C", 0.5, 0.8333, 0.13], ["C", 0.5, 0.3333, 0.13], ["C", 0.6667, 0.6667, 0.13], ["C", 0.8333, 0.0, 0.13], ["C", 0.6667, 0.1667, 0.13], ["C", 0.8333, 0.5, 0.13], ["C", 0.0, 0.8333, 0.13], ["C", 0.0, 0.3333, 0.13], ["Si", 0.1667, 0.6667, 0.1733], ["Si", 0.3333, 0.0, 0.1733], ["Si", 0.1667, 0.1667, 0.1733], ["Si", 0.3333, 0.5, 0.1733], ["Si", 0.5, 0.8333, 0.1733], ["Si", 0.5, 0.3333, 0.1733], ["Si", 0.6667, 0.6667, 0.1733], ["Si", 0.8333, 0.0, 0.1733], ["Si", 0.6667, 0.1667, 0.1733], ["Si", 0.8333, 0.5, 0.1733], ["Si", 0.0, 0.8333, 0.1733], ["Si", 0.0, 0.3333, 0.1733], ["C", 1.0, 0.5, 0.1876], ["C", 0.1667, 0.8333, 0.1876], ["C", 0.0, 0.0, 0.1876], ["C", 0.1667, 0.3333, 0.1876], ["C", 0.3333, 0.6667, 0.1876], ["C", 0.3333, 0.1667, 0.1876], ["C", 0.5, 0.5, 0.1876], ["C", 0.6667, 0.8333, 0.1876], ["C", 0.5, 1.0, 0.1876], ["C", 0.6667, 0.3333, 0.1876], ["C", 0.8333, 0.6667, 0.1876], ["C", 0.8333, 0.1667, 0.1876], ["Si", 1.0, 0.5, 0.2311], ["Si", 0.1667, 0.8333, 0.2311], ["Si", 0.0, 0.0, 0.2311], ["Si", 0.1667, 0.3333, 0.2311], ["Si", 0.3333, 0.6667, 0.2311], ["Si", 0.3333, 0.1667, 0.2311], ["Si", 0.5, 0.5, 0.2311], ["Si", 0.6667, 0.8333, 0.2311], ["Si", 0.5, 1.0, 0.2311], ["Si", 0.6667, 0.3333, 0.2311], ["Si", 0.8333, 0.6667, 0.2311], ["Si", 0.8333, 0.1667, 0.2311], ["C", 0.1667, 0.6667, 0.2455], ["C", 0.3333, 0.0, 0.2455], ["C", 0.1667, 0.1667, 0.2455], ["C", 0.3333, 0.5, 0.2455], ["C", 0.5, 0.8333, 0.2455], ["C", 0.5, 0.3333, 0.2455], ["C", 0.6667, 0.6667, 0.2455], ["C", 0.8333, 0.0, 0.2455], ["C", 0.6667, 0.1667, 0.2455], ["C", 0.8333, 0.5, 0.2455], ["C", 0.0, 0.8333, 0.2455], ["C", 0.0, 0.3333, 0.2455], ["H", 0.1667, 0.6667, 0.2701], ["H", 0.3333, 0.0, 0.2701], ["H", 0.1667, 0.1667, 0.2701], ["H", 0.3333, 0.5, 0.2701], ["H", 0.5, 0.8333, 0.2701], ["H", 0.5, 0.3333, 0.2701], ["H", 0.6667, 0.6667, 0.2701], ["H", 0.8333, 0.0, 0.2701], ["H", 0.6667, 0.1667, 0.2701], ["H", 0.8333, 0.5, 0.2701], ["H", 0.0, 0.8333, 0.2701], ["H", 0.0, 0.3333, 0.2701], ["Hf", 0.2982, 0.4681, 0.7625], ["O", 0.8428, 0.6736, 0.6668], ["O", 0.8681, 0.3381, 0.885], ["O", 0.1625, 0.8099, 0.6641], ["O", 0.73, 0.7376, 0.9083], ["Hf", 0.1635, 0.9667, 0.7572], ["O", 0.1713, 0.5576, 0.9092], ["O", 0.1686, 0.8289, 0.9607], ["O", 0.2852, 0.9111, 0.849], ["Hf", 0.2867, 0.7258, 0.8726], ["O", 0.4488, 0.6788, 0.904], ["O", 0.8997, 0.5091, 0.8025], ["O", 0.5442, 0.5945, 0.7214], ["O", 0.9591, 0.1651, 0.9127], ["Sc", 0.6793, 0.5427, 0.6965], ["O", 0.6373, 0.4966, 0.853], ["O", 0.1977, 0.567, 0.7834], ["O", 0.5672, 0.2518, 0.7942], ["O", 0.2358, 0.0959, 0.7932], ["O", 0.7117, 0.8034, 0.843], ["O", 0.4317, 0.6921, 0.8473], ["O", 0.3402, 0.1518, 0.7312], ["O", 0.6779, 0.3633, 0.6676], ["Hf", 0.1679, 0.1498, 0.701], ["O", 0.3201, 0.9256, 0.7748], ["O", 0.8193, 0.1796, 0.962], ["O", 0.2837, 0.1105, 0.8995], ["O", 0.6278, 0.1653, 0.7109], ["Sc", 0.216, 0.238, 0.8187], ["Hf", 0.8979, 0.8691, 0.8193], ["Sc", 0.0682, 0.3592, 0.8831], ["Hf", 0.8333, 0.9398, 0.9272], ["O", 0.5017, 0.0035, 0.9627], ["Hf", 0.5773, 0.4243, 0.8093], ["O", 0.6809, 0.9898, 0.9109], ["Sc", 0.4749, 0.2896, 0.8818], ["O", 0.5091, 0.5172, 0.9627], ["O", 0.0954, 0.5554, 0.8505], ["Hf", 0.0184, 0.7278, 0.6974], ["O", 0.5418, 0.9874, 0.819], ["Hf", 0.7607, 0.2021, 0.9191], ["O", 0.4947, 0.0026, 0.6634], ["Hf", 0.8942, 0.6119, 0.7653], ["O", 0.5208, 0.4691, 0.9054], ["O", 0.704, 0.6046, 0.7814], ["Hf", 0.4097, 0.062, 0.8114], ["O", 0.3338, 0.6558, 0.6648], ["Hf", 0.1505, 0.1621, 0.9287], ["O", 0.4907, 0.7205, 0.7716], ["Hf", 0.5834, 0.6514, 0.874], ["Sc", 0.386, 0.0472, 0.9313], ["O", 0.8386, 0.7283, 0.7261], ["O", 0.2389, 0.3391, 0.9022], ["O", 0.9971, 0.4997, 0.9638], ["O", 0.0576, 0.0351, 0.8409], ["Hf", 0.0326, 0.4149, 0.8088], ["Hf", 0.4083, 0.0612, 0.7016], ["O", 0.6726, 0.3651, 0.9613], ["Hf", 0.1239, 0.929, 0.8711], ["O", 0.9286, 0.2704, 0.727], ["O", 0.8663, 0.231, 0.7933], ["Hf", 0.0702, 0.6507, 0.9323], ["Sc", 0.3403, 0.5037, 0.9326], ["O", 0.0475, 0.0693, 0.7406], ["O", 0.332, 0.1555, 0.668], ["O", 0.4335, 0.8941, 0.7174], ["O", 0.9423, 0.7539, 0.8489], ["O", 0.3097, 0.1545, 0.9606], ["O", 0.9882, 0.8184, 0.7834], ["Sc", 0.3129, 0.7548, 0.7531], ["O", 0.098, 0.7406, 0.8893], ["O", 0.3437, 0.6678, 0.9625], ["O", 0.2672, 0.3472, 0.7234], ["O", 0.0175, 0.0278, 0.6678], ["O", 0.1934, 0.3341, 0.6677], ["O", 0.9908, 0.0207, 0.9629], ["O", 0.5695, 0.1996, 0.9081], ["O", 0.1044, 0.3209, 0.8408], ["Sc", 0.5004, 0.8386, 0.9355], ["O", 0.5107, 0.5044, 0.6657], ["Hf", 0.3527, 0.5186, 0.6926], ["O", 0.1535, 0.9379, 0.709], ["O", 0.8388, 0.686, 0.9641], ["Hf", 0.6858, 0.7587, 0.7502], ["O", 0.3604, 0.8701, 0.9096], ["O", 0.9861, 0.5031, 0.6697], ["O", 0.1861, 0.333, 0.9618], ["O", 0.7866, 0.9172, 0.7866], ["Hf", 0.9099, 0.1363, 0.7598], ["Hf", 0.6925, 0.5377, 0.9357], ["O", 0.0908, 0.7143, 0.741], ["O", 0.8063, 0.1587, 0.6679], ["O", 0.6753, 0.8486, 0.9626], ["Hf", 0.6356, 0.9784, 0.6952], ["O", 0.8215, 0.4898, 0.7229], ["O", 0.283, 0.5904, 0.7267], ["O", 0.0175, 0.9571, 0.908], ["O", 0.3979, 0.235, 0.8399], ["O", 0.3988, 0.4265, 0.7981], ["Hf", 0.8281, 0.3308, 0.698], ["O", 0.1219, 0.2929, 0.7808], ["Sc", 0.9195, 0.5661, 0.8656], ["Sc", 0.5697, 0.8295, 0.8135], ["O", 0.7375, 0.9557, 0.7314], ["O", 0.8635, 0.5551, 0.9125], ["O", 0.6549, 0.8428, 0.6665]]}, "structure_after_r2scan": {"lattice_angstrom": [[9.228, 5.328, 0.0], [-9.228, 5.328, 0.0], [0.0, 0.0, 43.585]], "sites_fractional": [["Si", 0.9992, 0.4991, 0.6309], ["Si", 0.1673, 0.8272, 0.6274], ["Si", 0.0018, 0.0019, 0.6304], ["Si", 0.17, 0.3295, 0.6295], ["Si", 0.3331, 0.6628, 0.628], ["Si", 0.3316, 0.1608, 0.6293], ["Si", 0.5016, 0.4975, 0.6274], ["Si", 0.6643, 0.8315, 0.6288], ["Si", 0.4983, 0.9969, 0.6261], ["Si", 0.6673, 0.3356, 0.6295], ["Si", 0.8359, 0.6671, 0.6282], ["Si", 0.8283, 0.1611, 0.6294], ["C", 0.1651, 0.6604, 0.614], ["C", 0.3315, 0.9969, 0.6137], ["C", 0.1679, 0.1645, 0.6145], ["C", 0.334, 0.4965, 0.6139], ["C", 0.499, 0.8303, 0.6134], ["C", 0.4987, 0.329, 0.6149], ["C", 0.6682, 0.6662, 0.6147], ["C", 0.8331, 0.998, 0.6152], ["C", 0.6666, 0.1677, 0.6144], ["C", 0.8347, 0.4998, 0.6146], ["C", 0.0013, 0.8342, 0.615], ["C", 0.9997, 0.3306, 0.6171], ["Si", 0.1658, 0.6648, 0.571], ["Si", 0.3326, 0.9996, 0.5707], ["Si", 0.167, 0.1663, 0.5713], ["Si", 0.3332, 0.499, 0.5709], ["Si", 0.4997, 0.8325, 0.5706], ["Si", 0.4994, 0.332, 0.5712], ["Si", 0.6671, 0.667, 0.5711], ["Si", 0.8334, 0.9998, 0.5715], ["Si", 0.667, 0.1675, 0.5711], ["Si", 0.8339, 0.5, 0.5713], ["Si", 0.0001, 0.8338, 0.5713], ["Si", 1.0, 0.3331, 0.5721], ["C", 0.1667, 0.5, 0.5567], ["C", 0.3333, 0.8333, 0.5567], ["C", 0.1667, 1.0, 0.5567], ["C", 0.3333, 0.3333, 0.5567], ["C", 0.5, 0.6667, 0.5567], ["C", 0.5, 0.1667, 0.5567], ["C", 0.6667, 0.5, 0.5567], ["C", 0.8333, 0.8333, 0.5567], ["C", 0.6667, 1.0, 0.5567], ["C", 0.8333, 0.3333, 0.5567], ["C", 0.0, 0.6667, 0.5567], ["C", 0.0, 0.1667, 0.5567], ["Si", 0.1667, 0.5, 0.5132], ["Si", 0.3333, 0.8333, 0.5132], ["Si", 0.1667, 1.0, 0.5132], ["Si", 0.3333, 0.3333, 0.5132], ["Si", 0.5, 0.6667, 0.5132], ["Si", 0.5, 0.1667, 0.5132], ["Si", 0.6667, 0.5, 0.5132], ["Si", 0.8333, 0.8333, 0.5132], ["Si", 0.6667, 1.0, 0.5132], ["Si", 0.8333, 0.3333, 0.5132], ["Si", 0.0, 0.6667, 0.5132], ["Si", 0.0, 0.1667, 0.5132], ["C", 0.1667, 0.6667, 0.4987], ["C", 0.3333, 0.0, 0.4987], ["C", 0.1667, 0.1667, 0.4987], ["C", 0.3333, 0.5, 0.4987], ["C", 0.5, 0.8333, 0.4987], ["C", 0.5, 0.3333, 0.4987], ["C", 0.6667, 0.6667, 0.4987], ["C", 0.8333, 0.0, 0.4987], ["C", 0.6667, 0.1667, 0.4987], ["C", 0.8333, 0.5, 0.4987], ["C", 0.0, 0.8333, 0.4987], ["C", 0.0, 0.3333, 0.4987], ["Si", 0.1667, 0.6667, 0.4554], ["Si", 0.3333, 0.0, 0.4554], ["Si", 0.1667, 0.1667, 0.4554], ["Si", 0.3333, 0.5, 0.4554], ["Si", 0.5, 0.8333, 0.4554], ["Si", 0.5, 0.3333, 0.4554], ["Si", 0.6667, 0.6667, 0.4554], ["Si", 0.8333, 0.0, 0.4554], ["Si", 0.6667, 0.1667, 0.4554], ["Si", 0.8333, 0.5, 0.4554], ["Si", 0.0, 0.8333, 0.4554], ["Si", 0.0, 0.3333, 0.4554], ["C", 1.0, 0.5, 0.4411], ["C", 0.1667, 0.8333, 0.4411], ["C", 0.0, 0.0, 0.4411], ["C", 0.1667, 0.3333, 0.4411], ["C", 0.3333, 0.6667, 0.4411], ["C", 0.3333, 0.1667, 0.4411], ["C", 0.5, 0.5, 0.4411], ["C", 0.6667, 0.8333, 0.4411], ["C", 0.5, 1.0, 0.4411], ["C", 0.6667, 0.3333, 0.4411], ["C", 0.8333, 0.6667, 0.4411], ["C", 0.8333, 0.1667, 0.4411], ["Si", 1.0, 0.5, 0.3977], ["Si", 0.1667, 0.8333, 0.3977], ["Si", 0.0, 0.0, 0.3977], ["Si", 0.1667, 0.3333, 0.3977], ["Si", 0.3333, 0.6667, 0.3977], ["Si", 0.3333, 0.1667, 0.3977], ["Si", 0.5, 0.5, 0.3977], ["Si", 0.6667, 0.8333, 0.3977], ["Si", 0.5, 1.0, 0.3977], ["Si", 0.6667, 0.3333, 0.3977], ["Si", 0.8333, 0.6667, 0.3977], ["Si", 0.8333, 0.1667, 0.3977], ["C", 0.1667, 0.6667, 0.3832], ["C", 0.3333, 0.0, 0.3832], ["C", 0.1667, 0.1667, 0.3832], ["C", 0.3333, 0.5, 0.3832], ["C", 0.5, 0.8333, 0.3832], ["C", 0.5, 0.3333, 0.3832], ["C", 0.6667, 0.6667, 0.3832], ["C", 0.8333, 0.0, 0.3832], ["C", 0.6667, 0.1667, 0.3832], ["C", 0.8333, 0.5, 0.3832], ["C", 0.0, 0.8333, 0.3832], ["C", 0.0, 0.3333, 0.3832], ["H", 0.1667, 0.6667, 0.3587], ["H", 0.3333, 0.0, 0.3587], ["H", 0.1667, 0.1667, 0.3587], ["H", 0.3333, 0.5, 0.3587], ["H", 0.5, 0.8333, 0.3587], ["H", 0.5, 0.3333, 0.3587], ["H", 0.6667, 0.6667, 0.3587], ["H", 0.8333, 0.0, 0.3587], ["H", 0.6667, 0.1667, 0.3587], ["H", 0.8333, 0.5, 0.3587], ["H", 0.0, 0.8333, 0.3587], ["H", 0.0, 0.3333, 0.3587], ["Si", 0.999, 0.4995, 0.001], ["Si", 0.1673, 0.8338, 0.9995], ["Si", 0.9973, 0.0029, 0.0006], ["Si", 0.1679, 0.3322, 0.9992], ["Si", 0.3317, 0.6651, 0.0002], ["Si", 0.3291, 0.1652, 0.9991], ["Si", 0.501, 0.5036, 0.0002], ["Si", 0.6682, 0.8349, 0.0007], ["Si", 0.5017, 0.0019, 0.0005], ["Si", 0.6669, 0.3387, 0.9991], ["Si", 0.8348, 0.6718, 0.0014], ["Si", 0.8308, 0.17, 0.999], ["C", 0.1667, 0.6676, 0.0145], ["C", 0.3335, 0.001, 0.0137], ["C", 0.1657, 0.1667, 0.0144], ["C", 0.3326, 0.4999, 0.0142], ["C", 0.4996, 0.8333, 0.0141], ["C", 0.4973, 0.3333, 0.0133], ["C", 0.6667, 0.6686, 0.0152], ["C", 0.8318, 0.0031, 0.0144], ["C", 0.6659, 0.1706, 0.014], ["C", 0.8334, 0.5025, 0.0147], ["C", 0.0025, 0.8377, 0.0141], ["C", 0.0008, 0.3328, 0.0137], ["Si", 0.1668, 0.6669, 0.0577], ["Si", 0.3332, 0.0002, 0.0575], ["Si", 0.1666, 0.1668, 0.0577], ["Si", 0.3329, 0.4997, 0.0576], ["Si", 0.4999, 0.8331, 0.0577], ["Si", 0.4992, 0.3329, 0.0572], ["Si", 0.6664, 0.6669, 0.0581], ["Si", 0.833, 0.0008, 0.0577], ["Si", 0.6666, 0.1677, 0.0575], ["Si", 0.833, 0.5001, 0.0578], ["Si", 0.0008, 0.8342, 0.0577], ["Si", 0.0002, 0.3327, 0.0574], ["C", 0.1667, 0.5, 0.0721], ["C", 0.3333, 0.8333, 0.0721], ["C", 0.1667, 1.0, 0.0721], ["C", 0.3333, 0.3333, 0.0721], ["C", 0.5, 0.6667, 0.0721], ["C", 0.5, 0.1667, 0.0721], ["C", 0.6667, 0.5, 0.0721], ["C", 0.8333, 0.8333, 0.0721], ["C", 0.6667, 1.0, 0.0721], ["C", 0.8333, 0.3333, 0.0721], ["C", 0.0, 0.6667, 0.0721], ["C", 0.0, 0.1667, 0.0721], ["Si", 0.1667, 0.5, 0.1155], ["Si", 0.3333, 0.8333, 0.1155], ["Si", 0.1667, 1.0, 0.1155], ["Si", 0.3333, 0.3333, 0.1155], ["Si", 0.5, 0.6667, 0.1155], ["Si", 0.5, 0.1667, 0.1155], ["Si", 0.6667, 0.5, 0.1155], ["Si", 0.8333, 0.8333, 0.1155], ["Si", 0.6667, 1.0, 0.1155], ["Si", 0.8333, 0.3333, 0.1155], ["Si", 0.0, 0.6667, 0.1155], ["Si", 0.0, 0.1667, 0.1155], ["C", 0.1667, 0.6667, 0.13], ["C", 0.3333, 0.0, 0.13], ["C", 0.1667, 0.1667, 0.13], ["C", 0.3333, 0.5, 0.13], ["C", 0.5, 0.8333, 0.13], ["C", 0.5, 0.3333, 0.13], ["C", 0.6667, 0.6667, 0.13], ["C", 0.8333, 0.0, 0.13], ["C", 0.6667, 0.1667, 0.13], ["C", 0.8333, 0.5, 0.13], ["C", 0.0, 0.8333, 0.13], ["C", 0.0, 0.3333, 0.13], ["Si", 0.1667, 0.6667, 0.1733], ["Si", 0.3333, 0.0, 0.1733], ["Si", 0.1667, 0.1667, 0.1733], ["Si", 0.3333, 0.5, 0.1733], ["Si", 0.5, 0.8333, 0.1733], ["Si", 0.5, 0.3333, 0.1733], ["Si", 0.6667, 0.6667, 0.1733], ["Si", 0.8333, 0.0, 0.1733], ["Si", 0.6667, 0.1667, 0.1733], ["Si", 0.8333, 0.5, 0.1733], ["Si", 0.0, 0.8333, 0.1733], ["Si", 0.0, 0.3333, 0.1733], ["C", 1.0, 0.5, 0.1876], ["C", 0.1667, 0.8333, 0.1876], ["C", 0.0, 0.0, 0.1876], ["C", 0.1667, 0.3333, 0.1876], ["C", 0.3333, 0.6667, 0.1876], ["C", 0.3333, 0.1667, 0.1876], ["C", 0.5, 0.5, 0.1876], ["C", 0.6667, 0.8333, 0.1876], ["C", 0.5, 1.0, 0.1876], ["C", 0.6667, 0.3333, 0.1876], ["C", 0.8333, 0.6667, 0.1876], ["C", 0.8333, 0.1667, 0.1876], ["Si", 1.0, 0.5, 0.2311], ["Si", 0.1667, 0.8333, 0.2311], ["Si", 0.0, 0.0, 0.2311], ["Si", 0.1667, 0.3333, 0.2311], ["Si", 0.3333, 0.6667, 0.2311], ["Si", 0.3333, 0.1667, 0.2311], ["Si", 0.5, 0.5, 0.2311], ["Si", 0.6667, 0.8333, 0.2311], ["Si", 0.5, 1.0, 0.2311], ["Si", 0.6667, 0.3333, 0.2311], ["Si", 0.8333, 0.6667, 0.2311], ["Si", 0.8333, 0.1667, 0.2311], ["C", 0.1667, 0.6667, 0.2455], ["C", 0.3333, 0.0, 0.2455], ["C", 0.1667, 0.1667, 0.2455], ["C", 0.3333, 0.5, 0.2455], ["C", 0.5, 0.8333, 0.2455], ["C", 0.5, 0.3333, 0.2455], ["C", 0.6667, 0.6667, 0.2455], ["C", 0.8333, 0.0, 0.2455], ["C", 0.6667, 0.1667, 0.2455], ["C", 0.8333, 0.5, 0.2455], ["C", 0.0, 0.8333, 0.2455], ["C", 0.0, 0.3333, 0.2455], ["H", 0.1667, 0.6667, 0.2701], ["H", 0.3333, 0.0, 0.2701], ["H", 0.1667, 0.1667, 0.2701], ["H", 0.3333, 0.5, 0.2701], ["H", 0.5, 0.8333, 0.2701], ["H", 0.5, 0.3333, 0.2701], ["H", 0.6667, 0.6667, 0.2701], ["H", 0.8333, 0.0, 0.2701], ["H", 0.6667, 0.1667, 0.2701], ["H", 0.8333, 0.5, 0.2701], ["H", 0.0, 0.8333, 0.2701], ["H", 0.0, 0.3333, 0.2701], ["Hf", 0.2945, 0.4491, 0.7622], ["O", 0.8422, 0.6678, 0.6667], ["O", 0.867, 0.3241, 0.8844], ["O", 0.1665, 0.8075, 0.6643], ["O", 0.7301, 0.7259, 0.9077], ["Hf", 0.1589, 0.948, 0.7569], ["O", 0.1739, 0.5401, 0.9085], ["O", 0.1736, 0.829, 0.9613], ["O", 0.283, 0.8932, 0.8497], ["Hf", 0.2848, 0.7108, 0.8717], ["O", 0.4524, 0.6698, 0.9046], ["O", 0.8999, 0.4887, 0.8006], ["O", 0.5414, 0.579, 0.7214], ["O", 0.9582, 0.1528, 0.9128], ["Sc", 0.6775, 0.5322, 0.6958], ["O", 0.6278, 0.4764, 0.8528], ["O", 0.1941, 0.5478, 0.7832], ["O", 0.5639, 0.2305, 0.794], ["O", 0.2303, 0.0752, 0.7932], ["O", 0.7085, 0.7828, 0.8428], ["O", 0.4279, 0.6716, 0.8474], ["O", 0.3334, 0.1321, 0.7308], ["O", 0.6765, 0.3556, 0.6673], ["Hf", 0.1624, 0.1349, 0.701], ["O", 0.316, 0.9074, 0.7744], ["O", 0.818, 0.1745, 0.9618], ["O", 0.2806, 0.0937, 0.8995], ["O", 0.6211, 0.153, 0.7103], ["Sc", 0.2145, 0.2192, 0.8184], ["Hf", 0.8955, 0.8477, 0.8195], ["Sc", 0.0681, 0.3429, 0.8831], ["Hf", 0.8315, 0.9256, 0.9275], ["O", 0.5022, 0.9963, 0.9626], ["Hf", 0.5741, 0.4033, 0.809], ["O", 0.6795, 0.9775, 0.9109], ["Sc", 0.471, 0.2735, 0.882], ["O", 0.5098, 0.5152, 0.9625], ["O", 0.0965, 0.5407, 0.8507], ["Hf", 0.0161, 0.7107, 0.6964], ["O", 0.5357, 0.965, 0.8193], ["Hf", 0.7587, 0.1892, 0.9189], ["O", 0.4943, 0.9933, 0.6632], ["Hf", 0.892, 0.5941, 0.7647], ["O", 0.5224, 0.4548, 0.9059], ["O", 0.7008, 0.5841, 0.7812], ["Hf", 0.4062, 0.0419, 0.8111], ["O", 0.3334, 0.648, 0.6649], ["Hf", 0.1489, 0.15, 0.9289], ["O", 0.4864, 0.7007, 0.7718], ["Hf", 0.581, 0.6343, 0.8741], ["Sc", 0.3786, 0.0315, 0.9323], ["O", 0.8349, 0.7133, 0.726], ["O", 0.2408, 0.3253, 0.902], ["O", 0.0006, 0.4999, 0.9639], ["O", 0.0556, 0.0149, 0.8407], ["Hf", 0.0305, 0.395, 0.8086], ["Hf", 0.3984, 0.0409, 0.7005], ["O", 0.6706, 0.3588, 0.9616], ["Hf", 0.1198, 0.9115, 0.8714], ["O", 0.9149, 0.2471, 0.7268], ["O", 0.8639, 0.2098, 0.7939], ["Hf", 0.095, 0.6501, 0.9329], ["Sc", 0.3403, 0.4921, 0.9325], ["O", 0.043, 0.0534, 0.7408], ["O", 0.3276, 0.1456, 0.6678], ["O", 0.43, 0.8786, 0.7171], ["O", 0.9391, 0.7326, 0.8491], ["O", 0.3094, 0.1475, 0.9607], ["O", 0.9845, 0.7983, 0.7834], ["Sc", 0.3117, 0.7373, 0.7531], ["O", 0.0961, 0.7242, 0.8895], ["O", 0.3326, 0.6597, 0.962], ["O", 0.2657, 0.3325, 0.7228], ["O", 0.0141, 0.0205, 0.6675], ["O", 0.1908, 0.3273, 0.6673], ["O", 0.9901, 0.0131, 0.9629], ["O", 0.5651, 0.1818, 0.9081], ["O", 0.1045, 0.3038, 0.8408], ["Sc", 0.4995, 0.8276, 0.936], ["O", 0.5107, 0.4996, 0.6654], ["Hf", 0.3493, 0.5065, 0.6919], ["O", 0.1443, 0.9216, 0.7089], ["O", 0.8325, 0.6846, 0.9642], ["Hf", 0.6827, 0.7401, 0.7502], ["O", 0.344, 0.8448, 0.9119], ["O", 0.9845, 0.4996, 0.6696], ["O", 0.1851, 0.326, 0.9614], ["O", 0.7831, 0.8967, 0.7868], ["Hf", 0.9025, 0.1151, 0.7598], ["Hf", 0.6972, 0.5301, 0.9359], ["O", 0.0883, 0.698, 0.7402], ["O", 0.8043, 0.1512, 0.6674], ["O", 0.6728, 0.8409, 0.9627], ["Hf", 0.6337, 0.9677, 0.6953], ["O", 0.8184, 0.4769, 0.7222], ["O", 0.2798, 0.5735, 0.7267], ["O", 0.0157, 0.9447, 0.9079], ["O", 0.3957, 0.2147, 0.8398], ["O", 0.3965, 0.4049, 0.797], ["Hf", 0.8208, 0.3161, 0.6976], ["O", 0.1181, 0.2746, 0.7807], ["Sc", 0.9207, 0.5481, 0.8682], ["Sc", 0.5683, 0.8098, 0.8135], ["O", 0.7297, 0.9359, 0.7316], ["O", 0.8712, 0.5447, 0.9143], ["O", 0.6549, 0.8363, 0.6662]]}, "definitions": "The barrier for holes is the channel's valence edge less the insulator's, and that for electrons is the insulator's conduction edge less the channel's. By our own rule, the glass's valence edge passes over one filled level for every 20 anions, which in oxides usually puts it 0.2 to 0.7 eV under the highest, and with nitrogen can put it further. Its conduction edge passes over up to as many empty levels that are spread over fewer than ten atoms.", "run_times": ["r²SCAN and HSE06 on the channel's crystal (8 atoms): 8 s on 16 vCPUs (Intel Xeon).", "melt, quench and vibrations of the glass with PET-MAD, 6 runs (97 atoms): 1,925 to 2,149 s each on 4 vCPUs (AMD EPYC).", "r²SCAN relaxation of the glass in the DFT code, 6 runs (97 atoms): 108 to 354 s each on 16 vCPUs (AMD EPYC, Intel Xeon).", "levels of the glass in the DFT code, once with HSE06 and twice with dielectric-dependent PBE0, 6 runs (97 atoms): 325 to 1,279 s each on 16 vCPUs (AMD EPYC, Intel Xeon).", "melt and quench of the insulator on the channel with PET-MAD, 10 runs (274 atoms): 1,068 to 1,601 s each on 16 vCPUs (AMD EPYC).", "r²SCAN relaxation of the stack in the DFT code, 10 runs (370 atoms): 255 to 606 s each on 16 vCPUs (Intel Xeon)."]}